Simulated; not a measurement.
{"title": "HF breaking the Si–N back bond of (*N)₃SiF, with a second HF as the proton's relay, on β-Si₃N₄(10-10) with 4.5 NH₂ and 4.5 NH per nm²", "sort": "cleavage of a back bond", "process": "chemical etching, by neutral molecules or atoms in a vacuum, with no ions, light or solvent", "equation": "(*N)₃SiF + HF(g) + HF(g) → (*N)₂SiF₂ + *NH + HF(g)", "notation": "A star marks an atom that is bound to the rest of the solid, a dot a dangling bond, and (g) one molecule or atom in the gas.", "surface": "β-Si₃N₄(10-10) with 4.5 NH₂ and 4.5 NH per nm². On the reacting Si atom, F took the place of NH₂.", "molecules": ["HF, hydrogen fluoride"], "series": [{"series": "A molecule breaks one of a surface atom's bonds (the etchant: HF; the surface: β-Si₃N₄(10-10) with 4.5 NH₂ and 4.5 NH per nm²; the site: 1; the bond: to *N (a back bond); the atom's end groups: F; the atom's bonds to the solid: 3)", "what_changes": "the proton's relay", "here": "HF"}, {"series": "A molecule breaks one of a surface atom's bonds (the etchant: HF; the proton's relay: HF; the surface: β-Si₃N₄(10-10) with 4.5 NH₂ and 4.5 NH per nm²; the site: 1; the bond: to *N (a back bond); the atom's bonds to the solid: 3)", "what_changes": "the atom's end groups", "here": "F"}, {"series": "A molecule breaks one of a surface atom's bonds (the etchant: HF; the proton's relay: HF; the atom's end groups: F; the atom's bonds to the solid: 3; the kind of bond: one to the solid)", "what_changes": "the surface and its site, and where an atom has unlike bonds the one that breaks", "here": "β-Si₃N₄(10-10) with 4.5 NH₂ and 4.5 NH per nm²; site 1; (*N)₃SiF; bond to *N (a back bond)"}, {"series": "A molecule breaks one of a surface atom's bonds (the etchant: HF; the proton's relay: HF; the surface: β-Si₃N₄(10-10) with 4.5 NH₂ and 4.5 NH per nm²; the site: 1; the atom's end groups at first: F; the kind of bond: one to the solid; the earlier steps' gas: HF)", "what_changes": "the number of earlier steps on that atom", "here": "0, (*N)₃SiF, bond to *N (a back bond)"}], "method": {"slab": "The slab was cut from the bulk crystal, with six planes of Si. Its lowest layers are held at the bulk's places, and their cut bonds are capped with H. Its top was annealed with the learned potential PET-MAD-S 1.6, and r²SCAN+rVV10 then chose among several forms. For this record DFT relaxed all but the 48 held atoms of the slab's 118 (Si₃₆N₅₃H₂₈F), in a periodic cell of 11.56 by 11.56 Å at 98° (1.32 nm²) that is 25 Å high. The cell's sides and the held atoms' places were set beforehand, with our DFT code, another plane-wave PAW code.", "dft": "Plane-wave PAW DFT in VASP 6.6.1, with a cutoff of 500 eV, the Γ point alone, Gaussian smearing of 0.01 eV and a dipole correction. Each gas is one molecule in a box, at the same cutoff. The PAW datasets are VASP's F_GW_new, H_GW, N_GW_new and Si, whose projectors are applied in real space on slabs. Structures were converged on r²SCAN+rVV10's own forces, to 0.03 eV/Å unless a doubt says otherwise, by our optimiser, in which a learned potential only chooses the next point. Each energy is then a single point from a fresh start, with its total moment held at a whole number. Where a closed shell on a slab had orbitals that polarise easily, or a narrow gap, a start with opposed moments was tried too, and a triplet if that won, if the gap was narrow or, in r²SCAN+rVV10, if one atom had filled and empty levels close together. A molecule with a small gap was tried at other total moments. Other methods began from r²SCAN+rVV10's moments, and on a slab kept an open shell's total. The lowest state is given, and that search can miss a lower one. The values in HSE06-D3(BJ), rev-vdW-DF2 and RPBE are such single points on r²SCAN+rVV10's structures, and not those methods' own minima or saddles. RPBE has no dispersion term, so can put a state that dispersion binds, as it does a large adsorbed molecule, far too high. Short launches in RPBE start each run, seed its spins, and print the charges of r²SCAN+rVV10's orbitals, which they then hold still. Their energies and forces, of which VASP can warn, aren't used. HSE06's exact exchange is on VASP's coarser grid (PRECFOCK = Fast), which by an estimate puts about 1% of such cases off by 0.02 to 0.05 eV, or over 10% of a small value.", "search": "Paths were searched with the potential PET-MAD (PET-MAD-S 1.6, learned from r²SCAN without spin), with D3(BJ) added. From 3 choices of reacting atoms it relaxed 240 poses with the bonds half made, tried to climb from 43 of them to saddles, and drove the bonds from 78 other starts, and found 0 paths. One of the lowest paths was then tried in DFT. A path, or another reaction altogether, may exist. Beside those counts, a second search from 35 new starts, with another learned potential, offered DFT one further path. The lowest product was also sought by a second search, from new starts.", "zero_point_terms": "They are harmonic, from the vibrations of 11 atoms at and around the reacting bonds, with all the others held. DFT's are from central differences of 0.03 Å, which soften the turning of an X–H, so that a free H₂'s or HF's reads up to about 200i cm⁻¹. "}, "known_errors": ["Where 17 saddles from the same search were set against experiments, mostly for small molecules on silicon and metals, r²SCAN+rVV10's energy from the gas was off by 0.38 eV on average (70% of their mean size), and too low in 16. Against seven measured activation energies of eliminations from silanes, halodisilanes and germanes in the gas, r²SCAN+rVV10 with zero-point terms was off by 0.18 eV on average (8%), and missed our mark on the changes between like reactions (0.28 eV off, or about 100% of their mean size). On those molecules ωB97M-V (7%) and CCSD(T) (5%) met our marks. The highest step of one atom's removal didn't predict the measured activation energies of eight whole etches of Si and SiO₂, and missed our mark. Three of those, all by halogens or their atoms, had a stage for which no path to a stable product was found, and the other five were off by 0.8 eV on average (about 80%). These checks, and any counts of repeated searches, are from calculations in our DFT code, another code. The quickest 26 of 28 steps that were searched afresh in both codes had the same sort of outcome, though in one a search found only a part of the path. Their r²SCAN+rVV10 barriers and other energies differed by a mean 0.018 eV (under 2%), and by at most 0.05 eV but for two reaction energies (0.13 and 0.28 eV), whose searches probably found different products. The other 2 weren't compared.", "In a random 44 steps with a whole barrier, a harder search from another seed moved that by a mean 0.04 eV (3%), and lowered no highest saddle by over 0.05 eV, but in two it found only a barrier 0.3 or 0.5 eV (5 or 48%) higher. Of eight with a partial or stray path, it lowered one by 1.05 eV (75% of those barriers' mean). Of 11 with no barrier, it gave a saddle in one. ", "Energies are electronic ones, extrapolated to no smearing, with no zero-point, thermal or entropy terms and no spin–orbit coupling. They hold for this slab and coverage, and the slab's size wasn't varied for this case."], "reacting_bonds": {"mechanism_searched": "The reacting Si atom gains F, and the N atom from which it parts gains H. The proton goes by way of a second HF, which takes it and gives up one of its own.", "where_the_product's_search_began": "by a relay", "bonds_to_form": ["Si79–F119", "F121–H120", "N65–H122"], "bonds_to_break": ["F119–H120", "F121–H122", "Si79–N65"]}, "outcome": "No path for this step was found, so the barrier is unknown. The search ended thus: “What stays took another site.” The product is the lowest that a separate search with the potential found, relaxed by DFT. That was the first search's, and a lower one was then found.", "values": [{"quantity": "barrier", "definition": "No path was found.", "eV": null}, {"quantity": "adsorption energy"}, {"quantity": "reaction energy", "definition": "The energy of the products apart less that of the reactants apart. It's negative where the step releases energy.", "eV": {"r²SCAN+rVV10": -0.49, "HSE06-D3(BJ)": -0.3, "rev-vdW-DF2": -0.37, "RPBE": -0.06}, "agreement": "The slab's 3 methods with dispersion agree on the sign, and span 0.19 eV, or 39% of r²SCAN+rVV10's value. RPBE, without dispersion, has the same sign as r²SCAN+rVV10.", "zero_point_term_to_add_eV": {"r²SCAN+rVV10": 0.12}}, {"quantity": "reaction energy to the lowest product found", "definition": "The same equation's energy, to the lowest product of a separate search over sites and conformers, which a learned potential proposed and DFT relaxed. No path to that product was calculated. This case's series take this value. Its route or site: by a relay. In it N65 is bonded to H122, Si59 and Si58; Si79 is bonded to F119, F118, N69 and N67; F119 is bonded to Si79; H122 is bonded to N65.", "eV": {"r²SCAN+rVV10": -0.69, "HSE06-D3(BJ)": -0.49, "rev-vdW-DF2": -0.61, "RPBE": -0.3}, "agreement": "The slab's 3 methods with dispersion agree on the sign, and span 0.20 eV, or 29% of r²SCAN+rVV10's value. RPBE, without dispersion, has the same sign as r²SCAN+rVV10."}], "states": {"about": "All of these are r²SCAN+rVV10's, unless a key names another method. An atom's number is its place in the cell, and a bonded neighbour is any atom within about 1.3 times the sum of the covalent radii, which at a saddle can be a mere contact. Energies count from the surface before the step, with any arriving gas far away. Stiff vibrations are the harmonic ones above 1300 cm⁻¹, of the atoms around the reacting bonds alone. A slab's gap and edges are those of the whole thin slab at its k-points, surface states and underside included, so they aren't the material's own. Where a molecule has no bound empty level, its LUMO is a state of its box. The dipole is the whole cell's, and is positive where its positive end is on top. Bader's charges are from VASP's smooth valence density, in basins that critic2 found, and in tests lay up to 0.23 e from those of our DFT code (about 6% of Si's, and 10% of H's). ", "in_order": [{"state": "the surface before the step", "is": "a minimum", "lengths_Å": {"Si79–N65": 1.71}, "bonded_neighbours_Å": {"N65": "Si79 1.71, Si59 1.74, Si58 1.74", "Si79": "F118 1.62, N69 1.70, N67 1.71, N65 1.71"}, "bader_charges_e": {"N65": -2.32, "Si79": 3.14}, "gap_eV": {"r²SCAN+rVV10": 4.27, "HSE06-D3(BJ)": 4.85}, "band_edges_from_the_vacuum_eV": {"r²SCAN+rVV10": {"highest_filled": -5.01, "lowest_empty": -0.74}, "HSE06-D3(BJ)": {"highest_filled": -5.67, "lowest_empty": -0.82}}, "dipole_e_Å": 0.5}, {"state": "the first arriving gas", "is": "a molecule of HF", "lengths_Å": {"F119–H120": 0.92}, "stiff_vibrations_per_cm": [4055], "bonded_neighbours_Å": {"F119": "H120 0.92", "H120": "F119 0.92"}, "bader_charges_e": {"F119": -0.77, "H120": 0.77}, "homo_lumo_gap_eV": {"r²SCAN+rVV10": 9.72, "HSE06-D3(BJ)": 10.73}}, {"state": "the second arriving gas", "is": "a molecule of HF", "lengths_Å": {"F121–H122": 0.92}, "stiff_vibrations_per_cm": [4055], "bonded_neighbours_Å": {"F121": "H122 0.92", "H122": "F121 0.92"}, "bader_charges_e": {"F121": -0.77, "H122": 0.77}, "homo_lumo_gap_eV": {"r²SCAN+rVV10": 9.72, "HSE06-D3(BJ)": 10.73}}, {"state": "the adsorbed complex", "is": "a minimum off the path, the lowest that was found with the gas whole, which may lie at another site", "lengths_Å": {"F121–H120": 1.55, "F119–H120": 0.95, "F121–H122": 1.0, "H122–N65": 1.62, "H122–Si59": 2.49}, "stiff_vibrations_per_cm": [2549, 3416], "bonded_neighbours_Å": {"Si59": "N77 1.70, N66 1.72, N41 1.72, N65 1.78", "N65": "Si79 1.75, Si59 1.78, Si58 1.79", "F119": "H120 0.95", "H120": "F119 0.95", "F121": "H122 1.00", "H122": "F121 1.00"}, "bader_charges_e": {"Si59": 3.09, "N65": -2.28, "F119": -0.83, "H120": 0.8, "F121": -0.79, "H122": 0.72, "sum over the atoms from the gas": -0.11}, "gap_eV": {"r²SCAN+rVV10": 4.41, "HSE06-D3(BJ)": 5.09}, "dipole_e_Å": 0.21}, {"state": "the surface after the step", "is": "a minimum", "lengths_Å": {"Si79–F119": 1.6, "N65–H122": 1.02, "Si79–N65": 2.83}, "stiff_vibrations_per_cm": [3449], "bonded_neighbours_Å": {"N65": "H122 1.02, Si59 1.73, Si58 1.73", "Si79": "F119 1.60, F118 1.61, N67 1.71, N69 1.71", "F119": "Si79 1.60", "H122": "N65 1.02"}, "bader_charges_e": {"N65": -1.99, "Si79": 3.17, "F119": -0.86, "H122": 0.45}, "gap_eV": {"r²SCAN+rVV10": 4.18, "HSE06-D3(BJ)": 4.78}, "band_edges_from_the_vacuum_eV": {"r²SCAN+rVV10": {"highest_filled": -4.98, "lowest_empty": -0.8}, "HSE06-D3(BJ)": {"highest_filled": -5.63, "lowest_empty": -0.85}}, "dipole_e_Å": 0.48}, {"state": "the leaving gas", "is": "a molecule of HF", "lengths_Å": {"F121–H120": 0.92}, "stiff_vibrations_per_cm": [4044], "bonded_neighbours_Å": {"H120": "F121 0.92", "F121": "H120 0.92"}, "bader_charges_e": {"H120": 0.75, "F121": -0.75}, "homo_lumo_gap_eV": {"r²SCAN+rVV10": 9.72, "HSE06-D3(BJ)": 10.72}}]}, "structures": {"about": "Positions in Å of the reacting groups and the atoms that hold them, with the vacuum along +z. The minima and saddles are r²SCAN+rVV10's. The slab is periodic in its plane, so two bonded atoms may be printed a cell apart.", "the surface before the step": "Si58 -1.39 8.36 11.68; Si59 0.80 6.43 11.67; N65 0.25 8.01 12.15; N67 2.96 8.84 12.33; N69 0.77 10.75 12.34; Si79 1.33 9.19 12.74; F118 1.27 9.05 14.36", "the surface after the step": "Si58 -1.43 8.33 11.66; Si59 0.80 6.41 11.66; N65 0.17 7.93 12.17; N67 3.05 8.95 12.49; N69 0.86 10.85 12.48; Si79 1.89 9.82 13.40; F118 2.67 10.78 14.43; F119 1.13 8.90 14.47; H122 0.13 7.89 13.19"}, "run_times": ["r²SCAN+rVV10 relaxation in VASP, with the learned potential PET-MAD choosing the steps (118 atoms): 642 s on 16 vCPUs (AMD EPYC).", "r²SCAN+rVV10 single point in VASP, after a rough start in RPBE, 14 runs (118 to 122 atoms): 204 to 337 s each on 32 vCPUs (AMD EPYC, Intel Xeon).", "search for the lowest product with the learned potential PET-MAD and D3(BJ), 2 runs (120 to 122 atoms): 518 to 640 s each on 16 vCPUs (AMD EPYC).", "search for the step's paths with the learned potential PET-MAD and D3(BJ), 2 runs (122 atoms): 16,582 to 22,303 s each on 16 vCPUs (AMD EPYC).", "starts for a second search with the learned potential PET-MAD and D3(BJ), 2 runs (122 atoms): 545 to 559 s each on 8 vCPUs (AMD EPYC).", "searches for saddles and their ends with a learned potential, and not DFT, 2 runs (122 atoms): 63 to 118 s each on one shared H100.", "single points on a second search's paths with the learned potential PET-MAD and D3(BJ), 2 runs (122 atoms): 165 to 200 s each on 4 vCPUs (AMD EPYC).", "r²SCAN+rVV10 relaxation in VASP, with the learned potential PET-MAD choosing the steps, 13 runs (118 to 122 atoms): 231 to 965 s each on 32 vCPUs (AMD EPYC, Intel Xeon).", "r²SCAN+rVV10 relaxation of a molecule in VASP, with the learned potential PET-MAD choosing the steps, 2 runs (2 atoms): 50 to 112 s each on 8 vCPUs (AMD EPYC).", "r²SCAN+rVV10 single point of a molecule in VASP, after a rough start in RPBE, 2 runs (2 atoms): 91 to 94 s each on 8 vCPUs (AMD EPYC).", "r²SCAN+rVV10 search for saddles and their ends in VASP, with the learned potential PET-MAD choosing the steps, 2 runs (122 atoms): 3,562 to 5,078 s each on 32 vCPUs (AMD EPYC).", "first guesses at the step's saddles with the learned potential PET-MAD and D3(BJ) (120 atoms): 334 s on 16 vCPUs (Intel Xeon).", "relaxations with a learned potential, and not DFT (120 atoms): 54 s on one shared H100.", "checks of the proposed structures with the learned potential PET-MAD and D3(BJ) (120 atoms): 35 s on 8 vCPUs (AMD EPYC).", "rev-vdW-DF2 single point in VASP, after a rough start in RPBE, 5 runs (118 to 122 atoms): 127 to 197 s each on 16 vCPUs (AMD EPYC).", "RPBE single point in VASP, after a rough start in RPBE, 5 runs (118 to 122 atoms): 140 to 183 s each on 16 vCPUs (AMD EPYC).", "HSE06-D3(BJ) single point in VASP, after a rough start in RPBE, 5 runs (118 to 122 atoms): 316 to 508 s each on 32 vCPUs (AMD EPYC).", "rev-vdW-DF2 single point of a molecule in VASP, after a rough start in RPBE, 2 runs (2 atoms): 26 to 34 s each on 8 vCPUs (AMD EPYC).", "RPBE single point of a molecule in VASP, after a rough start in RPBE, 2 runs (2 atoms): 13 to 20 s each on 8 vCPUs (AMD EPYC).", "HSE06-D3(BJ) single point of a molecule in VASP, after a rough start in RPBE, 2 runs (2 atoms): 23 to 30 s each on 8 vCPUs (AMD EPYC).", "r²SCAN+rVV10 force constants by finite differences in VASP, 4 runs (118 to 122 atoms): 1,968 to 4,593 s each on 32 vCPUs (AMD EPYC, Intel Xeon).", "r²SCAN+rVV10 force constants by finite differences in VASP, 2 runs (2 atoms): 177 to 263 s each on 8 vCPUs (AMD EPYC)."]}